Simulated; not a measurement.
{"formula": "OsTe2", "space_group": "Pa-3", "property": "relaxed structure and ground state", "method": {"name": "SCAN", "program": "VASP 6.6.1", "in_general": "The crystal is relaxed with density functional theory in VASP, a plane-wave PAW code, using SCAN, a meta-GGA functional, with spin. DFT starts from a learned potential's guess (PET-MAD or PET-OMat) where that lies near the starting structure, and from the starting structure too where the guess goes far. A few collinear magnetic orders are tried wherever a moment survives, and the relaxation keeps the starting symmetry unless such an order lowers it. All this is at 0 K, for perfectly ordered crystals, without zero-point energy, spin–orbit coupling, a Hubbard U or long-range dispersion forces. VASP gives the energies, forces and stresses, and our own optimiser moves the atoms and the cell, with the stress corrected for the finite cutoff."}, "structure": {"cell": {"a": 6.385}, "sites": [["Os", "4a", 0, 0, 0], ["Te", "8c", 0.3721, 0.3721, 0.3721]], "relaxed_in": "SCAN", "starting_structure": "a measured one from the Crystallography Open Database", "before_relaxation": {"space_group": "Pa-3", "cell": {"a": 6.397}, "sites": [["Os", "4a", 0, 0, 0], ["Te", "8c", 0.3729, 0.3729, 0.3729]]}}, "values": {"volume_Å3_per_atom": 21.69, "density_g_per_cm3": 11.37, "formation_energy_eV_per_atom": -0.136, "band_gap_eV": 0.0, "magnetic_order": "none"}, "measured": ["Measured at an unlisted temperature: a = 6.397 Å (Stingl et al., Zeitschrift für Kristallographie 202, 163, 1992; COD 8104490). The relaxed volume is 0.6% smaller. In the measured cell, the relaxed fractional coordinates put every atom within 0.01 Å of its measured place."], "notes_on_the_results": {"notes": ["Relaxed OsTe₂: space group Pa-3, 12 atoms in the primitive cell, 21.69 Å³ per atom, 11.37 g/cm³", "Neighbours: Os has 6 Te at 2.64 Å [OsTe₆ octahedron, angles 85 to 95°]. Te has 3 Os at 2.64 Å and 1 Te at 2.83 Å.", "Formation energy: −0.136 eV per atom, from hcp Os (space group P6_3/mmc) and trigonal Te (space group P3_121).", "Magnetism: no moments. No lower state came from starting with parallel spins.", "Band gap (SCAN): none, as the valence and conduction bands overlap, by at least 0.06 eV. The density of states at the Fermi level, averaged over about 0.1 eV, is 0.03 per eV per atom."]}, "run_times": {"this_calculation": ["VASP, SCAN single point, 4 runs (12 atoms): from 61 s (5×5×5 k-mesh, light settings) to 3.0 min (5×5×5 k-mesh, spin-polarised, light settings) on 4 vCPUs (Intel Xeon), summing to 7.9 min.", "The learned potential PET-OMat, finite-difference Hessian to precondition DFT's relaxation (12 atoms): 7 s on 4 vCPUs (Intel Xeon).", "VASP, SCAN relaxation (12 atoms, 5×5×5 k-mesh, 4 steps): 2.5 min on 16 vCPUs (AMD EPYC).", "VASP, SCAN single point with band energies (12 atoms, 250 k-points, bands at 135 k-points): 6.7 min on 16 vCPUs (AMD EPYC).", "Together these used 3.0 vCPU-hours."]}}